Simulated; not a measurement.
{"formula": "La2PdPt3Sb4", "space_group": "P-4m2", "property": "orbital make-up of the electronic states", "method": {"name": "r²SCAN, with Löwdin's projections of the states", "program": "our DFT code", "known_error": "In our tests on 61 crystals, our DFT code and VASP agreed within 0.05 eV on a centre and 1 point on a share nine times in ten, but another choice of orbitals often changes a share by 10 to 60% of itself, and typically moves a centre by 0.1 eV, or by 0.3 for an early metal's d and 0.7 for a metal's p."}, "notes": ["Our DFT code projects the states on free atoms' orbitals, made orthogonal by Löwdin's method, and our own script averages over energy, so counts and shares are approximate.", "A shell's centre is the mean energy of the middle 80% of its filled states, over all its element's atoms, and its marks are the means around their 10% and 90% points. Its count includes its share of the bonds, so a formally empty shell has one too.", "Energies are from the Fermi level, and states are counted down to −12 eV, or −17 for La 5d, Sb 5s and Sb 5p. A shell may have gaps between its marks, so its centre is a mean and needn't be a level. Weight in a distant band can pull a mark far out, and the centre too.", "Densities of states are of both spins, and are converged to about 5%, except beside narrow peaks and in dips. Those at the Fermi level are averaged over about 0.1 eV, so beside a steep edge they take in its tail.", "The rest of the states lies in shells that aren't named, such as most elements' outer s, or in no orbital, as between the atoms. Most metals' empty p shells aren't projected on, so their neighbours' counts and shares take in part of that weight.", "The d shell of La is wide enough to take in part of the neighbours' states, so its weight in the filled states and at the Fermi level can be too high.", "The f shell of La is empty in the free atom, so its count is mixed in from other states, and its weight in the filled states and at the Fermi level depends much on the projection.", "These states are calculated without spin–orbit coupling, which would split Pt 5d and Sb 5p."], "structure": {"cell": {"a": 4.697, "c": 10.434}, "sites": [["La", "2g", 0, 0.5, 0.239], ["Pd", "1a", 0, 0, 0], ["Pt", "1b", 0.5, 0.5, 0], ["Pt", "2g", 0, 0.5, 0.6228], ["Sb", "1c", 0.5, 0.5, 0.5], ["Sb", "1d", 0, 0, 0.5], ["Sb", "2g", 0, 0.5, 0.873]], "relaxed_in": "r²SCAN", "starting_structure": "a calculated one from the Alexandria database"}, "values": {"filled_shells": {"La 5d": {"electrons_per_atom": 2.1, "centre_eV": -2.66, "lower_mark_eV": -7.9, "upper_mark_eV": -0.5}, "La 4f": {"electrons_per_atom": 0.2, "centre_eV": -1.79, "lower_mark_eV": -5.0, "upper_mark_eV": -0.2}, "Pd 4d": {"electrons_per_atom": 9.4, "centre_eV": -3.27, "lower_mark_eV": -4.9, "upper_mark_eV": -1.6}, "Pt 5d": {"electrons_per_atom": 9.1, "centre_eV": -3.89, "lower_mark_eV": -5.6, "upper_mark_eV": -1.9}, "Sb 5s": {"electrons_per_atom": 1.6, "centre_eV": -10.1, "lower_mark_eV": -11.8, "upper_mark_eV": -3.4}, "Sb 5p": {"electrons_per_atom": 3.4, "centre_eV": -4.03, "lower_mark_eV": -6.5, "upper_mark_eV": -0.9}}, "states_at_the_fermi_level_per_eV_per_atom": 0.28, "mean_states_per_eV_per_atom_in_ranges_from_the_fermi_level": {"−1.5 to 0 eV": 0.53, "−0.3 to 0 eV": 0.37, "0 to 0.3 eV": 0.32, "0 to 1.5 eV": 0.47}, "shares_at_the_fermi_level_percent": {"Sb 5p": 32, "La 5d": 25, "Pt 5d": 19, "Pd 4d": 7, "La 4f": 6, "Sb 5s": 4, "the rest": 8}, "states_at_the_fermi_level_per_eV_per_atom_of_its_element": {"La 5d": 0.34, "La 4f": 0.08, "Pd 4d": 0.2, "Pt 5d": 0.17, "Sb 5s": 0.024, "Sb 5p": 0.22}}, "ground_state": {"method": "r²SCAN", "program": "our DFT code", "energy_above_hull_meV_per_atom": 13, "magnetic_order": "none"}, "notes_on_the_results": {"notes": ["Within 1.5 eV of the Fermi level the density of states, per eV and atom and averaged over about 0.1 eV, is highest (1.80) at the upper end of that range. Within 1.5 eV of the Fermi level it is lowest (0.28) at the Fermi level."]}, "run_times": {"this_property": ["Our DFT code, r²SCAN single point with density of states (10 atoms, 256 k-points, 1,372-point k-mesh for the density of states): 43 s on 16 vCPUs (AMD EPYC)."]}}